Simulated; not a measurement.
{"formula": "CuZnP2O7", "space_group": "P-1", "property": "refractive index and optical absorption", "method": {"name": "r²SCAN by independent particles, moved to HSE06's gap, without excitons, local fields, phonons or spin–orbit coupling", "program": "dft", "known_error": "We have no test on magnets, and in our tests on 54 other crystals with direct gaps over 1.2 eV, it missed the refractive index measured below the gap by 3% on average."}, "notes": ["The onsets share the error of HSE06's gap. In our tests on nine magnetic oxides of copper, HSE06's gap was always wider than the measured one, by 1.4 eV on average.", "The remaining notes are on the crystal's structure and ground state.", "r²SCAN can choose the wrong magnetic order, or give one to a crystal that really has none."], "caution": "Some of these results are doubtful; see the notes after them.", "structure": {"cell": {"a": 5.367, "b": 6.313, "c": 7.467, "alpha": 98.64, "beta": 88.46, "gamma": 108.08}, "sites": [["Cu", "2i", 0.2231, 0.1591, 0.3219], ["Zn", "2i", 0.1741, 0.6576, 0.8542], ["P", "2i", 0.273, 0.1973, 0.8805], ["P", "2i", 0.3198, 0.6896, 0.4092], ["O", "2i", 0.1028, 0.9516, 0.8219], ["O", "2i", 0.1039, 0.3505, 0.9265], ["O", "2i", 0.145, 0.4516, 0.333], ["O", "2i", 0.1959, 0.8687, 0.3915], ["O", "2i", 0.414, 0.6969, 0.6032], ["O", "2i", 0.4154, 0.2727, 0.7006], ["O", "2i", 0.4662, 0.2153, 0.0284]], "relaxed_in": "r²SCAN", "starting_structure": "a calculated one from the Materials Project"}, "values": {"refractive_index_at_long_wavelengths": 1.72, "electronic_permittivity": 2.95, "refractive_index_at_589_nm": 1.74, "refractive_index_at_589_nm_by_polarisation": {"at 32° from c": 1.65, "at 50° from b": 1.77, "at 40° from b": 1.79}, "birefringence_at_long_wavelengths": 0.117, "birefringence_at_589_nm": 0.136, "abbe_number": 40, "onset_of_direct_absorption_at_1_per_μm_eV": 4.23, "onset_above_band_gap_eV": 0.06, "onset_of_direct_absorption_at_10_per_μm_eV": 4.35, "direct_absorption_at_589_nm_per_μm": 0, "efficiency_of_an_ideal_solar_cell_0.5_μm_thick_by_direct_absorption_percent": 0.0}, "ground_state": {"method": "r²SCAN", "program": "dft", "energy_above_hull_meV_per_atom": 0, "magnetic_order": "antiferromagnetic"}, "notes_on_the_results": {"notes": ["Every transition is moved up by 2.44 eV, which makes the least direct gap 4.19 eV, as in HSE06. The band gap in HSE06 is 4.16 eV, and without phonons nothing is absorbed between the two.", "The transition across r²SCAN's least direct gap is forbidden or nearly so: its Kane energy 2|p|²/m is under 0.01 eV. No transition at that point up to 3.0 eV higher has a mean Kane energy of 1 eV.", "The polarisations' onsets lie close together: their spread, from where one reaches 1 per μm to where all do, is 0.08 eV.", "Up to 11 eV, the mean ε₂, smoothed by 0.1 eV, has peaks of 1.1 at 4.5 eV and 1.2 at 5.1 eV.", "The shift exceeds the gap that it corrects, so the strength of the absorption near the edge is uncertain. Where that absorption is strong, the index is uncertain too, even at long wavelengths. In a magnet one shift for all transitions is crude, and those within an ion's own shell, which colour many such crystals, are missing. Local fields, which are strong in a molecule or a molecular ion, would lower the index most along its bonds, and can halve the birefringence.", "The remaining notes are on the crystal's structure and ground state.", "The crystal's relaxation moved far from the starting structure.", "Without a U, the gap in r²SCAN of a compound with moments on an open d shell can be several times too narrow."]}, "run_times": {"this_property": ["HSE06 single point with band energies (44 atoms, 18 k-points, bands at 6 k-points, spin-polarised): 2.1 min on 32 vCPUs (Intel Xeon).", "r²SCAN single point with independent-particle optics (44 atoms, 84 k-points, 278 bands, k·p interpolation between the k-points, spin-polarised): 4.7 min on 16 vCPUs (Intel Xeon).", "r²SCAN single point with independent-particle optics (44 atoms, 84 k-points, 1 k-point for the optics, 59 empty bands, spin-polarised): 2.2 min on 16 vCPUs (Intel Xeon).", "Together these used 3.0 vCPU-hours."]}}